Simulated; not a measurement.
{"series": "decomposition of an adsorbed fragment, as the reaction changes (crystal: Si; face: (001)-2×1; cover of the other sites: none; site: the two atoms of one dimer; other atom's group: H; strain: strained by −3.0% in its plane)", "what_changes": "the reaction", "about": "These values are gathered from the members' own records, and the series may have further members that aren't given here. A pair of members is compared in the methods that have both. The methods disagree on it if two put it in opposite orders, each by more than any stated margin, and it's otherwise too close to tell if one is within that margin. Signs are counted likewise. A percentage is null where the mean size is within the margin. Agreement between methods doesn't show that they're right.", "quantities": [{"quantity": "the barrier from the lowest earlier minimum on the surface to the saddle, in eV"}, {"quantity": "the largest rise on the whole way from the reactants to the products, any desorption included, in eV"}, {"quantity": "the reaction energy, in eV", "methods_and_checks": ["Plane-wave PAW DFT on slabs in the DFT code, with no zero-point terms. A learned potential proposed the structures, r²SCAN+rVV10 converged them, and any other method is a single point on those. This sort of step missed our check against measurements. Against a barrier that we estimated from the measured lifetime of SiH₃ on Si(001) and an assumed prefactor, with zero-point terms added and the lowest of our mechanisms, r²SCAN+rVV10 was 0.34 eV too low (36% of its size). On the same structures the error was 0.34 eV (37%) in HSE06-D3(BJ), 0.53 eV (56%) in rev-vdW-DF2, 0.40 eV (43%) in RPBE. RPBE has no dispersion term, so can put a state that dispersion binds, as it does a large adsorbed molecule, far too high. The methods' agreement is therefore also counted without it."], "members": [{"member": "BH₂* → BH* + H*, at the two atoms of one dimer (Si–BH₂ and Si–H)", "note": "Its own record lists a doubt.", "r²SCAN+rVV10": -0.76, "HSE06-D3(BJ)": -0.66, "rev-vdW-DF2": -0.63, "RPBE": -0.63}, {"member": "GeH₃* → GeH₂* + H*, at the two atoms of one dimer (Si–GeH₃ and Si–H)", "note": "Its own record lists a doubt. In one of its states a bare dimer is flat, and the methods disagree on what that costs.", "r²SCAN+rVV10": -1.09, "HSE06-D3(BJ)": -1.05, "rev-vdW-DF2": -0.97, "RPBE": -0.87}, {"member": "PH₂* → PH* + H*, at the two atoms of one dimer (Si–PH₂ and Si–H)", "note": "Its own record lists a doubt. In one of its states a bare dimer is flat, and the methods disagree on what that costs.", "r²SCAN+rVV10": -0.74, "HSE06-D3(BJ)": -0.66, "rev-vdW-DF2": -0.63, "RPBE": -0.57}, {"member": "SiH₃* → SiH₂* + H*, at the two atoms of one dimer (Si–SiH₃ and Si–H)", "note": "Its own record lists a doubt.", "r²SCAN+rVV10": -0.96, "HSE06-D3(BJ)": -0.92, "rev-vdW-DF2": -0.81, "RPBE": -0.72}], "agreement": {"margin": 0.03, "all methods but RPBE": {"on_each_member's_sign": {"agree": 4, "disagree": 0}, "on_each_pair's_order": {"agree": 5, "disagree": 0, "too_close_to_tell": 1}}, "all methods": {"on_each_member's_sign": {"agree": 4, "disagree": 0}, "on_each_pair's_order": {"agree": 5, "disagree": 0, "too_close_to_tell": 1}}, "HSE06-D3(BJ) against r²SCAN+rVV10": {"on_each_member's_sign": {"agree": 4, "disagree": 0}, "on_each_pair's_order": {"agree": 5, "disagree": 0, "too_close_to_tell": 1}, "mean_difference": 0.065, "mean_absolute_difference_as_percent_of_the_mean_size": 7.3, "mean_absolute_difference_in_changes_between_members_as_percent_of_their_mean_size": 17.6}, "rev-vdW-DF2 against r²SCAN+rVV10": {"on_each_member's_sign": {"agree": 4, "disagree": 0}, "on_each_pair's_order": {"agree": 5, "disagree": 0, "too_close_to_tell": 1}, "mean_difference": 0.128, "mean_absolute_difference_as_percent_of_the_mean_size": 14.4, "mean_absolute_difference_in_changes_between_members_as_percent_of_their_mean_size": 10.4}, "RPBE against r²SCAN+rVV10": {"on_each_member's_sign": {"agree": 4, "disagree": 0}, "on_each_pair's_order": {"agree": 5, "disagree": 0, "too_close_to_tell": 1}, "mean_difference": 0.19, "mean_absolute_difference_as_percent_of_the_mean_size": 21.4, "mean_absolute_difference_in_changes_between_members_as_percent_of_their_mean_size": 30.4}}}]}